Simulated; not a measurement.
{"formula": "KCdICl2", "space_group": "Cmcm", "property": "refractive index and optical absorption", "method": {"name": "r²SCAN+rVV10 by independent particles, moved to HSE06's gap, without excitons, local fields, phonons or spin–orbit coupling", "program": "dft", "known_error": "In our tests on 54 crystals with direct gaps over 1.2 eV, it missed the refractive index measured below the gap by 3% on average, while Abbe numbers were about a quarter too high, and absorption near the edge was often only half the measured."}, "notes": ["If p, d or f levels of I form a band edge, spin–orbit coupling mixes them, which can brighten a weak or forbidden transition, though not one that parity forbids.", "The onsets share the error of HSE06's gap. In our tests on 31 oxides and halides of Zn, Cd, Ga, In, Ge, Sn or Sb, HSE06's gap was nearly always narrower than the measured one, by 0.55 eV on average.", "The remaining notes are on the crystal's structure and ground state.", "The gap of a halide in r²SCAN+rVV10 is typically 25 to 35% too narrow, by our tests.", "With spin–orbit coupling a gap in r²SCAN+rVV10 is usually too narrow, so it needn't be nearer the real one than the gap without."], "caution": "Some of these results are doubtful; see the notes after them.", "structure": {"cell": {"a": 4.448, "b": 15.521, "c": 8.849}, "sites": [["K", "4c", 0, 0.2762, 0.25], ["Cd", "4a", 0, 0, 0], ["I", "4c", 0, 0.5243, 0.25], ["Cl", "8f", 0, 0.1561, 0.5332]], "relaxed_in": "r²SCAN+rVV10", "starting_structure": "a calculated one from the Alexandria database"}, "values": {"refractive_index_at_long_wavelengths": 1.9, "electronic_permittivity": 3.62, "refractive_index_at_589_nm": 1.96, "refractive_index_at_589_nm_by_polarisation": {"along a": 1.99, "along b": 1.91, "along c": 1.99}, "birefringence_at_long_wavelengths": 0.062, "birefringence_at_589_nm": 0.087, "abbe_number": 20, "onset_of_direct_absorption_at_1_per_μm_eV": 3.95, "onset_above_band_gap_eV": 0.3, "onset_of_direct_absorption_at_10_per_μm_eV": 4.32, "direct_absorption_at_589_nm_per_μm": 0, "efficiency_of_an_ideal_solar_cell_0.5_μm_thick_by_direct_absorption_percent": 0.1}, "ground_state": {"method": "r²SCAN+rVV10", "program": "dft", "energy_above_hull_meV_per_atom": 54, "magnetic_order": "none"}, "notes_on_the_results": {"notes": ["Every transition is moved up by 0.51 eV, which makes the least direct gap 3.66 eV, as in HSE06. That is also its band gap.", "The transition across r²SCAN+rVV10's least direct gap, at Γ, is forbidden or nearly so: its Kane energy 2|p|²/m is under 0.01 eV. The first transition at that point whose mean Kane energy is 1 eV or more lies 0.29 eV higher.", "The polarisations' onsets lie close together: their spread, from where one reaches 1 per μm to where all do, is 0.07 eV.", "Up to 11 eV, the mean ε₂, smoothed by 0.1 eV, has peaks of 3.2 at 5.1 eV and 4.6 at 8.2 eV.", "Spin–orbit coupling, which is left out, narrows the least direct gap by 0.23 eV, and may move the onsets by as much."]}, "run_times": {"this_property": ["HSE06 single point with band energies (10 atoms, 36 k-points, bands at 6 k-points): 20 s on 16 vCPUs (Intel Xeon).", "r²SCAN+rVV10 single point with independent-particle optics (10 atoms, 60 k-points, 30-point k-mesh for the optics, 114 bands, k·p interpolation between the k-points): 1.8 min on 4 vCPUs (Intel Xeon).", "r²SCAN+rVV10 single point with independent-particle optics (10 atoms, 60 k-points, 1 k-point for the optics, 23 empty bands): 46 s on 4 vCPUs (Intel Xeon).", "Together these used 16 vCPU-minutes."]}}